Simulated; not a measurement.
{"formula": "CoPdSn4", "space_group": "P4/mmm", "property": "magnetic moments under pressure", "method": {"name": "r²SCAN, from cells of slightly less and more volume with the shape and atoms relaxed, at 0 K", "program": "dft", "known_error": "In our tests of r²SCAN on three strongly magnetic metals, the net moment's fall with pressure was within 12% of the measured one in two of them, but three times too small in YFe₂, and in 29 crystals whose d ln m/d ln V was 1 or more, another meta-GGA found no magnetic order in half, and typically differed by a factor of two in the rest."}, "notes": ["The values leave out spin–orbit coupling.", "The remaining notes are on the crystal's structure and ground state.", "r²SCAN puts the magnetic metals Cr, Fe and Co too low in energy beside many of their compounds, so one that has been made can seem unstable, most of all where that element is among its competing phases. r²SCAN puts grey tin, the reference for Sn, about 0.1 eV per atom too far below white tin, the metal (against the real difference in Mehl et al., arXiv:2010.07168). So a metal's formation energy can be about 0.1 eV too high for each Sn atom, as our fit to measured intermetallics also finds, with a wide scatter. That changes its energy above the hull only where elemental Sn is a competing phase."], "caution": "Some of these results are doubtful; see the notes after them.", "structure": {"cell": {"a": 4.434, "c": 6.388}, "sites": [["Co", "1a", 0, 0, 0], ["Pd", "1d", 0.5, 0.5, 0.5], ["Sn", "4i", 0, 0.5, 0.2378]], "relaxed_in": "r²SCAN", "starting_structure": "a calculated one from the Alexandria database"}, "values": {"log_moment_slope_with_log_volume": null, "hydrostatic_bulk_modulus_GPa": 86.9}, "ground_state": {"method": "r²SCAN", "program": "dft", "energy_above_hull_meV_per_atom": 29, "magnetic_order": "antiferromagnetic", "kind_of_order_is_decided_in_this_method": false}, "notes_on_the_results": {"notes": ["With 2% less and more volume (steps of 0.02 in ln V), and the shape and atoms relaxed, in the same magnetic order, the pressure changes by +1.82 and −1.65 GPa, which is a bulk modulus of 86.9 GPa. Each 1% of volume changes a by 0.34% and c by 0.31%.", "The integral of the spin density's size, which is 0.11 μB per atom, changes by −71.09% when squeezed and by +39.09% when stretched. Those make no single slope, as where the spin state changes. The squeezed side alone gives a d ln m/d ln V of 35.55 and the stretched side 19.55, and neither counts as a result.", "The remaining notes are on the crystal's structure and ground state.", "The magnetic order is undecided, since the lowest states are too close to rank with confidence. Only some starts reach its moments, and DFT often gives such a metal moments that the real one lacks, so this one's may not be real."]}, "run_times": {"this_property": ["r²SCAN relaxation in a fixed cell, 6 runs (12 atoms, 392 k-points, spin-polarised): from 20 s (1 step) to 78 s (2 steps) on 16 vCPUs, summing to 4.8 min."]}}